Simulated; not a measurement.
{"formula": "LiSrInO3", "space_group": "P2_1/m", "property": "refractive index and optical absorption", "method": {"name": "r²SCAN by independent particles, moved to HSE06's gap, without excitons, local fields, phonons or spin–orbit coupling", "program": "dft", "known_error": "In our tests on 54 crystals with direct gaps over 1.2 eV, it missed the refractive index measured below the gap by 3% on average, while Abbe numbers were about a quarter too high, and absorption near the edge was often only half the measured."}, "notes": ["The remaining notes are on the crystal's structure and ground state.", "The gap in r²SCAN is typically 20 to 30% too narrow, by our tests."], "structure": {"cell": {"a": 6.9, "b": 3.321, "c": 7.061, "beta": 104.86}, "sites": [["Li", "2e", 0.0878, 0.25, 0.0921], ["Sr", "2e", 0.1952, 0.25, 0.7363], ["In", "2e", 0.6688, 0.25, 0.6664], ["O", "2e", 0.1217, 0.25, 0.363], ["O", "2e", 0.5517, 0.25, 0.3445], ["O", "2e", 0.8088, 0.25, 0.9758]], "relaxed_in": "r²SCAN", "starting_structure": "a calculated one from the Alexandria database"}, "values": {"refractive_index_at_long_wavelengths": 1.86, "electronic_permittivity": 3.47, "refractive_index_at_589_nm": 1.9, "refractive_index_at_589_nm_by_polarisation": {"at 24° from a": 1.88, "at 39° from c": 1.9, "along b": 1.91}, "birefringence_at_long_wavelengths": 0.028, "birefringence_at_589_nm": 0.029, "abbe_number": 35, "onset_of_direct_absorption_at_1_per_μm_eV": 4.42, "onset_above_band_gap_eV": 0.17, "onset_of_direct_absorption_at_10_per_μm_eV": 5.24, "direct_absorption_at_589_nm_per_μm": 0, "efficiency_of_an_ideal_solar_cell_0.5_μm_thick_by_direct_absorption_percent": 0.0}, "ground_state": {"method": "r²SCAN", "program": "dft", "energy_above_hull_meV_per_atom": 29, "magnetic_order": "none"}, "notes_on_the_results": {"notes": ["Every transition is moved up by 0.95 eV, which makes the least direct gap 4.32 eV, as in HSE06. The band gap in HSE06 is 4.25 eV, and without phonons nothing is absorbed between the two.", "The transition across r²SCAN's least direct gap, at Γ, is allowed: its Kane energy 2|p|²/m is 1.21 eV, as a mean over polarisations. Another strong transition lies only 0.13 eV higher, and isn't counted.", "Some polarisation reaches 1 per μm at 4.33 eV, and at 4.46 eV all of them do, a spread of 0.12 eV. The first polarisation lies at 14° from c and the last along b, 90° apart.", "Up to 11 eV, the mean ε₂, smoothed by 0.1 eV, has a peak of 4.3 at 8.8 eV.", "The onsets share the error of HSE06's gap. In our tests on crystals other than halides to which it gave 4 to 6 eV, HSE06 missed 14 measured band gaps by 0.4 eV on average, nearly always too narrow, and 28 edges of absorption by as much, either way."]}, "run_times": {"this_property": ["HSE06 single point with band energies (12 atoms, 48 k-points, bands at 7 k-points): 21 s on 16 vCPUs (Intel Xeon).", "r²SCAN single point with independent-particle optics (12 atoms, 100 k-points, 50-point k-mesh for the optics, 89 bands, k·p interpolation between the k-points): 74 s on 4 vCPUs (Intel Xeon).", "r²SCAN single point with independent-particle optics (12 atoms, 100 k-points, 1 k-point for the optics, 29 empty bands): 22 s on 4 vCPUs (Intel Xeon).", "Together these used 12 vCPU-minutes."]}}